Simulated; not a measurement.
{"formula": "CoRhGe", "space_group": "P4/nmm", "property": "Bader charges", "method": {"name": "r²SCAN, with Bader's analysis of the density", "program": "our DFT code", "known_error": "In our tests on over 100 crystals, our DFT code's and VASP's mean charges of an element differed by 0.01 e in the median, and by about 0.3 e at most, in perchlorates, where our DFT code's match a calculation with all the electrons."}, "notes": ["A Bader charge is not an oxidation state: in a salt it's usually smaller, and in an alloy it also counts how the atoms share the space.", "Our own script averages the atoms' charges, and gives any maximum of the density on a bond between two like atoms of a non-metal or metalloid to those atoms.", "Electrons between the atoms, as in an electride, count as an atom's unless the density has a maximum there.", "The remaining notes are on the crystal's structure and ground state.", "r²SCAN puts the magnetic metals Cr, Fe and Co too low in energy beside many of their compounds, so one that has been made can seem unstable, most of all where that element is among its competing phases.", "r²SCAN can give a metal moments that are too large, or that the real one lacks, and can choose the wrong order."], "caution": "The crystal's structure or ground state is in some doubt; see the notes after the results.", "values": {"mean_charges_e": {"Co": 0.15, "Rh": -0.33, "Ge": 0.18}, "mean_basin_volumes_Å3": {"Co": 10.8, "Rh": 16.2, "Ge": 12.9}}, "structure": {"origin_choice": 2, "cell": {"a": 3.537, "c": 6.373}, "sites": [["Co", "2a", 0.75, 0.25, 0], ["Rh", "2c", 0.25, 0.25, 0.3493], ["Ge", "2c", 0.25, 0.25, 0.73]], "relaxed_in": "r²SCAN", "starting_structure": "a calculated one from the Alexandria database"}, "ground_state": {"method": "r²SCAN", "program": "our DFT code", "energy_above_hull_meV_per_atom": 104, "magnetic_order": "ferromagnetic", "kind_of_order_is_decided_in_this_method": false}, "notes_on_the_results": {"notes": ["The remaining notes are on the crystal's structure and ground state.", "The magnetic order is undecided, since an order that lay near or below parallel spins in rougher runs has no final run on this structure.", "A distortion to a lower symmetry strains the crystal by up to 0.5% and shifts atoms by up to 0.06 Å, which is averaged out in the structure that is given."]}, "run_times": {"this_property": ["Our DFT code, r²SCAN single point with Bader charges, with its SCF unconverged (24 atoms, 288 k-points, spin-polarised): 5.6 min on 16 vCPUs (AMD EPYC).", "Our DFT code, r²SCAN single point with Bader charges (24 atoms, 288 k-points, spin-polarised): 17 min on 32 vCPUs (Intel Xeon).", "Together these used 10 vCPU-hours."]}}